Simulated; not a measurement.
{"formula": "Ca2FeAl2Si3O13", "space_group": "P2_1/m", "property": "orbital make-up of the electronic states", "method": {"name": "r²SCAN+U (U = 2.5 eV on Fe), with Löwdin's projections of the states", "program": "our DFT code", "known_error": "In our tests on eleven compounds of Cr to Ni, VASP's U, which acts on other orbitals than our DFT code's, gave the d states 1 to 9 points more of the valence edge, in one made the lowest empty state another band's, and moved the d states' centre up by up to 0.4 eV and the anion's p down by up to 0.6 in the five where those were compared, while another choice of orbitals often changes a share by 10 to 60% of itself."}, "notes": ["Our DFT code projects the states on free atoms' orbitals, made orthogonal by Löwdin's method, and our own script averages over energy, so counts and shares are approximate.", "A shell's centre is the mean energy of the middle 80% of its filled states, over all its element's atoms, and its marks are the means around their 10% and 90% points. Its count includes its share of the bonds, so a formally empty shell has one too.", "What a shell has below the lowest energy that is counted, as in the 2s bands of N, O and F, is left out, so its count can be short.", "Energies are from the valence-band top, and states are counted down to −12 eV. A shell may have gaps between its marks, so its centre is a mean and needn't be a level. Weight in a distant band can pull a mark far out, and the centre too.", "The U lowers the filled states of the shell that it acts on and raises the empty ones, so these figures depend on its size.", "The shares of the highest filled and the lowest empty state are means over any states that are degenerate with them. Those within 0.3 eV can differ, since a flatter band nearby can outweigh that state.", "The rest of the states lies in shells that aren't named, such as most elements' outer s, or in no orbital, as between the atoms. Most metals' empty p shells aren't projected on, so their neighbours' counts and shares take in part of that weight.", "The empty d shell of Ca is projected on for the shares, and not for the counts.", "The d shell of Ca is wide enough to take in part of the neighbours' states, so its weight in the filled states can be too high.", "The remaining notes are on the crystal's structure and ground state.", "In our tests on oxides, the gap in r²SCAN with a U missed measured ones by 0.5 eV on average, and was about as often too wide as too narrow.", "r²SCAN+U can choose the wrong magnetic order, or give one to a crystal that really has none."], "structure": {"cell": {"a": 8.845, "b": 5.673, "c": 10.124, "beta": 114.81}, "sites": [["Ca", "2e", 0.1091, 0.25, 0.3615], ["Ca", "2e", 0.6563, 0.25, 0.0729], ["Fe", "2e", 0.4299, 0.25, 0.7275], ["Al", "2a", 0, 0, 0], ["Al", "2d", 0.5, 0, 0.5], ["Si", "2e", 0.0743, 0.25, 0.7658], ["Si", "2e", 0.3648, 0.25, 0.177], ["Si", "2e", 0.7915, 0.25, 0.4472], ["O", "2e", 0.1648, 0.25, 0.0752], ["O", "2e", 0.2712, 0.25, 0.8127], ["O", "2e", 0.3922, 0.25, 0.3495], ["O", "2e", 0.5687, 0.25, 0.6237], ["O", "2e", 0.829, 0.25, 0.3081], ["O", "2e", 0.8512, 0.25, 0.9649], ["O", "2e", 0.9777, 0.25, 0.5863], ["O", "4f", 0.0068, 0.0217, 0.8218], ["O", "4f", 0.3059, 0.5093, 0.5416], ["O", "4f", 0.455, 0.0215, 0.1411]], "relaxed_in": "r²SCAN+U (U = 2.5 eV on Fe)", "starting_structure": "a calculated one from the Materials Project"}, "values": {"filled_shells": {"Fe 3d": {"electrons_per_atom": 5.6, "centre_eV": -5.77, "lower_mark_eV": -7.1, "upper_mark_eV": -1.9}, "Al 3p": {"electrons_per_atom": 0.6, "centre_eV": -4.46, "lower_mark_eV": -6.5, "upper_mark_eV": -2.2}, "Si 3p": {"electrons_per_atom": 0.9, "centre_eV": -4.62, "lower_mark_eV": -6.6, "upper_mark_eV": -2.3}, "O 2p": {"electrons_per_atom": 5.2, "centre_eV": -2.94, "lower_mark_eV": -6.0, "upper_mark_eV": -1.0}}, "shares_within_0.3_eV_of_the_valence_band_top_percent": {"O 2p": 78, "Fe 3d": 16, "Si 3p": 1, "Al 3p": 1, "the rest": 4}, "shares_within_0.3_eV_of_the_conduction_band_bottom_percent": {"O 2p": 95, "Ca 3d": 1, "Al 3p": 1, "the rest": 3}, "shares_of_the_highest_filled_state_percent": {"O 2p": 80, "Fe 3d": 15, "Si 3p": 1, "the rest": 4}, "shares_of_the_lowest_empty_state_percent": {"O 2p": 94, "Al 3p": 1, "Ca 3d": 1, "the rest": 3}}, "ground_state": {"method": "r²SCAN+U", "program": "our DFT code", "energy_above_hull_meV_per_atom": 58, "magnetic_order": "antiferromagnetic"}, "run_times": {"this_property": ["Our DFT code, r²SCAN+U single point with density of states, 2 runs (84 atoms, 48 k-points, 210-point k-mesh for the density of states, spin-polarised): 24 min each on 16 vCPUs (AMD EPYC).", "Of these, the runs added for the analysis of the shells (methods run: r²SCAN+U) used 6.4 vCPU-hours.", "Of these, the runs added for the analysis of the band edges (methods run: r²SCAN+U) used 6.4 vCPU-hours.", "A calculation may also rest on runs that weren't added for it."]}}